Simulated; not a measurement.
{"formula": "Pb2V2O5(SeO3)2", "space_group": "P-1", "property": "each d shell's own U and V, and the gap and moments with them", "method": {"name": "linear response for U and V, starting from the crystal as relaxed in r²SCAN", "program": "dft", "settings": {"element": "V"}, "run_in": "PBEsol+U+V", "as_run": ["The DFT code calculated U and V by linear response in PBEsol, without spin and with no atom moved, and repeated that until they were self-consistent."], "by_quantity": ["band gap: PBEsol with its own U and V"], "in_general": "U, the repulsion within a d shell, and V, that with the ligands' p shells, come from their occupations' response to shifted levels, self-consistently in PBEsol, on the ground state's structure and magnetic order. A U belongs to its functional and orbitals, here the 2+ ions'. Gaps missed measured ones by 0.7 eV on average. A 3d oxide's valence top can be falsely O p, as in LiCoO₂. The DFT code calculates the states, their responses and each U and V. Our own scripts take means, gaps and orbitals' shares from its outputs, and the middle of any V that it gives only as a range.", "caveats": ["U and V are calculated, but the orbitals on which they act were chosen here partly for giving gaps nearer to some measured ones, perhaps including this crystal's."]}, "notes": ["The DFT code calculated U and V by linear response in PBEsol, without spin and with no atom moved, and repeated that until they were self-consistent."], "values": {"mean_U_by_linear_response_in_eV": 6.81, "mean_V_to_the_ligands_by_linear_response_in_eV": 1.22, "band_gap_by_PBEsol+U+V_in_eV": 3.32, "largest_moment_of_an_atom_by_PBEsol+U+V_in_μB": 0, "d_share_of_the_valence-band_top_by_PBEsol+U+V_in_%": 2}, "structure": {"cell": {"a": 6.864, "b": 7.191, "c": 9.865, "alpha": 96.62, "beta": 93.55, "gamma": 95.54}, "sites": [["Pb", "2i", 0.1308, 0.4494, 0.2516], ["Pb", "2i", 0.1761, 0.1435, 0.8937], ["V", "2i", 0.333, 0.9433, 0.2474], ["V", "2i", 0.3403, 0.8387, 0.5507], ["Se", "2i", 0.3347, 0.661, 0.9525], ["Se", "2i", 0.3407, 0.4032, 0.5993], ["O", "2i", 0.119, 0.75, 0.9224], ["O", "2i", 0.1204, 0.7327, 0.532], ["O", "2i", 0.1345, 0.7827, 0.2253], ["O", "2i", 0.23, 0.3945, 0.7458], ["O", "2i", 0.2575, 0.1216, 0.1764], ["O", "2i", 0.2659, 0.471, 0.0364], ["O", "2i", 0.3328, 0.0226, 0.4328], ["O", "2i", 0.3666, 0.9745, 0.7078], ["O", "2i", 0.4472, 0.7008, 0.3709], ["O", "2i", 0.4512, 0.819, 0.0893], ["O", "2i", 0.4609, 0.6306, 0.6261]], "relaxed_in": "r²SCAN", "starting_structure": "a measured one from the Crystallography Open Database"}, "notes_on_the_results": {"notes": ["U: V1 6.89 and V2 6.73 eV. V: V–O 1.41 eV at 1.61 Å and 0.76 eV at 2.40 Å, with 0.75 to 1.55 eV at lengths between.", "Raising the d levels of one V atom drives electrons out of its shell at 0.487 per eV with the potential held, and at 0.120 once the other electrons have responded. U is roughly the difference of those two rates' reciprocals.", "Occupations of the natural d orbitals, out of 1: V1, 3.04 electrons, 0.38, 0.35, 0.28, 0.26, 0.25 of each spin; V2, 3.05 electrons, 0.39, 0.35, 0.28 × 2, 0.24 of each spin.", "Band gap: U and V give 3.32 eV, the same U alone gives 2.80 eV, and plain PBEsol gives 2.40 eV.", "Within 0.3 eV of the k-mesh's band edges, the valence band is 76% O p, 5% Se p and 17% other orbitals, and the conduction band 59% V d, 15% O p, 8% Se p and 18% other orbitals. Here d is counted on the 2+ ions' orbitals, and the other orbitals are all the rest, such as s bands and the other cations' empty shells."]}, "run_times": {"this_calculation": ["PBEsol+U+V self-consistent Hubbard parameters by DFPT with ground states and bands (34 atoms, 4 k-points, 4-point q-mesh): 34 min on 60 vCPUs (AMD EPYC)."]}}